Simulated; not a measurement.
{"material": "Fm-3m HfC(100) on I4/mcm Co₂B(101)", "family": "joints between two conductors", "design": {"substrate": "Co2B", "film": "HfC", "fit": 1}, "method": "One abrupt interface between two stoichiometric slabs in vacuum, at 0 K, with the film strained to the substrate. Indices are on the axes of each space group's standard setting. Each crystal was relaxed beforehand in r²SCAN+rVV10 in VASP. The learned potential PET-MAD ranked its faces and endings, and with D3 chose the arrangement, and but for magnetic metals and some other magnets set the film's thinning and inner displacements and each slab's far face, which DFT holds as they are. r²SCAN+rVV10 in our DFT code (PAW, 480 eV, dipole correction) relaxed up to 6 Å on each side of the interface, and the same atoms of each slab alone, for up to three pairs of endings. The values are those of the pair with the highest work of separation less the cost of its two cuts, which is the potential's less what the bare slabs gain in DFT.", "check_against_measurements": {"summary": "The works were compared with published values for 30 pairs. The 6 pairs of solid elements, whose values rest on estimated surface energies, were 0.27 J/m² off (root mean square), but the 24 of a metal on a carbide, nitride or boride, mostly measured as liquid drops and then raised by 28% (the median by which the solid metals' calculated surface energies exceed their liquids' measured surface tensions), were 1.3 J/m² too high on average, and their differences hardly beat predicting none (1.15 against 1.26 J/m²). The work functions of 41 faces, nearly all of elements, were 0.31 eV off, and 0.11 eV too low on average. Works between other compounds, and the distance, are unchecked. About a fifth of the library was added after this comparison: most of its magnets, ordered alloys and semimetals, every crystal of over 24 atoms, and those with Pr, Nd or a noble gas.", "properties": {"work of separation": {"bar": "missed, with an error in a change of 1.18 J/m², against a bar of 0.45 and 1.44 for predicting no change", "least_change_taken_as_resolved": "1.45 J/m²"}, "contact potential": {"bar": "missed, with an error in a change of 0.41 eV, against a bar of 0.30 and 0.82 for predicting no change", "least_change_taken_as_resolved": "0.45 eV"}}}, "warnings": ["Nothing tests how far the two crystals would react in time, or whether this interface could be grown. Other faces, endings or oxygen contents can give very different values."], "substrate": {"formula": "Co2B", "space_group": "I4/mcm", "lattice_lengths_A": [4.914, 4.914, 4.244], "face": "(101)", "cells_in_the_ending": 1, "outer_planes_before_relaxing": "CoB, Co at 0.5 Å, CoB at 1.7 Å, Co at 2.1 Å", "on_the_relaxed_bare_face": "each element's outermost atom lies at a depth of 0.0 Å for Co and 0.3 Å for B", "bare_work_function_eV": 4.51}, "film": {"formula": "HfC", "space_group": "Fm-3m", "lattice_lengths_A": [4.632, 4.632, 4.632], "face": "(100)", "cells_in_the_ending": 1, "outer_planes_before_relaxing": "HfC, HfC at 2.3 Å", "on_the_relaxed_bare_face": "each element's outermost atom lies at a depth of 0.0 Å for C and 0.1 Å for Hf", "note": "The lattice lengths are the unstrained crystal's, and the bare levels the strained film's.", "bare_work_function_eV": 4.15}, "fit": "6 cells of HfC(100) on 4 of Co₂B(101), with [011] along [10-1], in 63.8 Å² and 144 atoms; the film is strained by +0.0% and −0.9% in the plane and +0.3% along its normal", "values": {"work_of_separation_J_per_m2": 3.67, "shortest_distance_across_A": 1.7, "contact_potential_eV": -0.36}, "standard_errors": {}, "definitions": {"work_of_separation_J_per_m2": "The energy to part the interface into two relaxed slabs, with the film still strained.", "shortest_distance_across_A": "The shortest distance between an atom of the substrate and one of the film.", "contact_potential_eV": "The film's work function less the substrate's, on the bare faces that join."}, "search": ["the learned potential PET-MAD, with D3's dispersion, relaxed 32 placings, and has a work of separation of 3.20 J/m² for this one", "Co₂B ends, before relaxing and in one cell of its face, in CoB, Co at 0.5 Å, CoB at 1.7 Å, Co at 2.1 Å", "HfC ends, before relaxing and in one cell of its face, in HfC, HfC at 2.3 Å", "the potential has no spin, and was given Ni in place of Co", "in the search, ferromagnetic Co₂B kept its bulk's structure throughout"], "other_endings": [], "bonding": "shortest distance across 1.70 Å (C–B, the film's atom first); contacts within 1.17 times their covalent radii and 0.7 Å of both atoms' shortest: C–B 1.6 per nm² at 1.70 Å, C–Co 12.5 per nm² at 1.91–2.29 Å, Hf–B 4.7 per nm² at 2.41–2.51 Å, Hf–Co 6.3 per nm² at 2.55–2.76 Å", "structure": {"cell_A": [[5.177, 3.918, 0.0], [-5.931, 7.836, 0.0], [0.0, 0.0, 34.56]], "symbols": "Co B Co Co B Co Co B Co Co B Co Co B Co Co B Co Co B Co Co B Co Co B Co Co B Co Co B Co Co B Co Co B Co Co B Co Co B Co Co B Co Co B Co Co B Co Co B Co Co B Co Co B Co Co B Co Co B Co Co B Co Co B Co Co B Co Co B Co Co B Co Hf C Hf C Hf C Hf C Hf C Hf C Hf C Hf C Hf C Hf C Hf C Hf C Hf C Hf C Hf C Hf C Hf C Hf C Hf C Hf C Hf C Hf C Hf C Hf C Hf C Hf C Hf C Hf C Hf C Hf C", "substrate_atoms": 84, "positions_from_the_learned_potential_A": [[-0.89, 7.54, 6.64], [-0.95, 5.44, 6.9], [1.08, 5.94, 7.16], [-0.02, 4.1, 8.25], [-2.06, 4.6, 8.51], [-1.02, 6.43, 8.77], [0.97, 5.86, 9.85], [2.01, 7.68, 10.11], [-1.13, 4.27, 10.38], [-1.13, 6.34, 11.46], [0.9, 6.85, 11.72], [0.84, 4.75, 11.98], [-1.24, 4.19, 13.06], [-0.2, 6.01, 13.33], [1.83, 6.51, 13.59], [0.73, 4.67, 14.67], [-1.31, 5.17, 14.93], [-0.27, 7.0, 15.19], [1.73, 6.43, 16.28], [-2.41, 4.34, 16.54], [-0.38, 4.84, 16.8], [-4.96, 7.54, 6.64], [0.15, 9.36, 6.9], [-2.99, 5.94, 7.16], [1.08, 8.02, 8.25], [-0.95, 8.52, 8.51], [0.08, 10.34, 8.77], [-3.1, 5.86, 9.85], [-2.06, 7.68, 10.11], [-0.02, 8.19, 10.38], [-0.02, 10.26, 11.46], [-3.17, 6.85, 11.72], [-3.24, 4.75, 11.98], [-0.13, 8.11, 13.06], [-4.27, 6.01, 13.33], [-2.24, 6.51, 13.59], [-3.34, 4.67, 14.67], [-0.2, 9.09, 14.93], [-4.34, 7.0, 15.19], [-2.34, 6.43, 16.28], [-1.31, 8.25, 16.54], [0.73, 8.76, 16.8], [2.08, 3.62, 6.64], [2.01, 1.52, 6.9], [-1.88, 9.86, 7.16], [-2.99, 8.02, 8.25], [0.9, 0.68, 8.51], [1.94, 2.51, 8.77], [-1.99, 9.78, 9.85], [4.98, 3.77, 10.11], [-4.1, 8.19, 10.38], [1.83, 2.43, 11.46], [3.87, 2.93, 11.72], [-2.13, 8.67, 11.98], [-4.2, 8.11, 13.06], [2.76, 2.09, 13.33], [-1.13, 10.43, 13.59], [-2.24, 8.59, 14.67], [1.66, 1.26, 14.93], [2.7, 3.08, 15.19], [-1.24, 10.35, 16.28], [0.55, 0.42, 16.54], [-3.34, 8.76, 16.8], [-1.99, 3.62, 6.64], [3.12, 5.44, 6.9], [-0.02, 2.02, 7.16], [4.05, 4.1, 8.25], [2.01, 4.6, 8.51], [3.05, 6.43, 8.77], [-0.13, 1.94, 9.85], [0.9, 3.77, 10.11], [2.94, 4.27, 10.38], [2.94, 6.34, 11.46], [-0.2, 2.93, 11.72], [-0.27, 0.83, 11.98], [2.83, 4.19, 13.06], [-1.31, 2.09, 13.33], [0.73, 2.59, 13.59], [-0.38, 0.75, 14.67], [2.76, 5.17, 14.93], [-1.38, 3.08, 15.19], [0.62, 2.51, 16.28], [1.66, 4.34, 16.54], [3.69, 4.84, 16.8], [-3.1, 5.73, 27.84], [-0.82, 5.41, 27.92], [-0.82, 5.41, 25.58], [-3.1, 5.73, 25.63], [-3.1, 5.73, 23.3], [-0.82, 5.41, 23.3], [-0.81, 5.39, 21.0], [-3.1, 5.72, 20.97], [-3.07, 5.78, 18.76], [-0.76, 5.39, 18.7], [-1.12, 3.12, 27.84], [1.16, 2.79, 27.92], [1.16, 2.8, 25.58], [-1.12, 3.12, 25.63], [-1.12, 3.12, 23.3], [1.16, 2.8, 23.3], [1.15, 2.8, 21.01], [-1.15, 3.13, 20.96], [-1.11, 3.11, 18.68], [1.14, 2.81, 18.63], [-5.08, 8.35, 27.84], [-2.79, 8.02, 27.92], [-2.79, 8.02, 25.58], [-5.08, 8.35, 25.63], [-5.08, 8.35, 23.3], [-2.79, 8.02, 23.3], [-2.79, 8.04, 21.01], [-5.08, 8.34, 21.01], [-5.11, 8.36, 18.8], [-2.82, 8.04, 18.66], [-0.51, 7.69, 27.84], [1.77, 7.36, 27.92], [1.77, 7.37, 25.58], [-0.51, 7.69, 25.63], [-0.51, 7.69, 23.3], [1.77, 7.37, 23.3], [1.78, 7.38, 21.07], [-0.5, 7.69, 20.96], [-0.53, 7.63, 18.74], [1.79, 7.44, 18.15], [1.46, 5.08, 27.84], [3.75, 4.75, 27.92], [3.75, 4.75, 25.58], [1.46, 5.08, 25.63], [1.47, 5.08, 23.3], [3.75, 4.75, 23.3], [3.74, 4.76, 21.01], [1.47, 5.1, 21.0], [1.49, 5.08, 18.78], [3.73, 4.78, 18.76], [-2.49, 10.3, 27.84], [-0.21, 9.98, 27.92], [-0.21, 9.98, 25.58], [-2.49, 10.3, 25.63], [-2.49, 10.31, 23.3], [-0.21, 9.98, 23.3], [-0.21, 9.96, 21.0], [-2.49, 10.3, 20.97], [-2.5, 10.34, 18.73], [-0.18, 9.94, 18.56]], "relaxed_positions_A": [[-0.89, 7.54, 6.64], [-0.95, 5.44, 6.9], [1.08, 5.94, 7.16], [-0.02, 4.1, 8.25], [-2.06, 4.6, 8.51], [-1.02, 6.43, 8.77], [0.97, 5.86, 9.85], [2.01, 7.68, 10.11], [-1.13, 4.27, 10.38], [-1.13, 6.34, 11.46], [0.9, 6.85, 11.72], [0.84, 4.75, 11.98], [-1.24, 4.14, 13.08], [-0.19, 5.99, 13.32], [1.87, 6.5, 13.61], [0.75, 4.62, 14.65], [-1.21, 5.2, 14.83], [-0.22, 7.01, 15.13], [1.71, 6.44, 16.34], [-2.54, 4.26, 16.77], [-0.51, 4.98, 16.76], [-4.96, 7.54, 6.64], [0.15, 9.36, 6.9], [-2.99, 5.94, 7.16], [1.08, 8.02, 8.25], [-0.95, 8.52, 8.51], [0.08, 10.34, 8.77], [-3.1, 5.86, 9.85], [-2.06, 7.68, 10.11], [-0.02, 8.19, 10.38], [-0.02, 10.26, 11.46], [-3.17, 6.85, 11.72], [-3.24, 4.75, 11.98], [-0.13, 8.1, 13.04], [-4.27, 5.98, 13.33], [-2.24, 6.5, 13.56], [-3.29, 4.63, 14.71], [-0.19, 9.1, 14.91], [-4.31, 6.99, 15.15], [-2.3, 6.38, 16.16], [-1.23, 8.28, 16.26], [0.68, 8.86, 16.78], [2.08, 3.62, 6.64], [2.01, 1.52, 6.9], [-1.88, 9.86, 7.16], [-2.99, 8.02, 8.25], [0.9, 0.68, 8.51], [1.94, 2.51, 8.77], [-1.99, 9.78, 9.85], [4.98, 3.77, 10.11], [-4.1, 8.19, 10.38], [1.83, 2.43, 11.46], [3.87, 2.93, 11.72], [-2.13, 8.67, 11.98], [-4.2, 8.11, 13.05], [2.77, 2.11, 13.32], [-1.12, 10.44, 13.59], [-2.24, 8.59, 14.6], [1.68, 1.27, 15.03], [2.75, 3.05, 15.25], [-1.13, 10.4, 16.42], [0.62, 0.54, 16.32], [-3.18, 8.49, 16.8], [-1.99, 3.62, 6.64], [3.12, 5.44, 6.9], [-0.02, 2.02, 7.16], [4.05, 4.1, 8.25], [2.01, 4.6, 8.51], [3.05, 6.43, 8.77], [-0.13, 1.94, 9.85], [0.9, 3.77, 10.11], [2.94, 4.27, 10.38], [2.94, 6.34, 11.46], [-0.2, 2.93, 11.72], [-0.27, 0.83, 11.98], [2.84, 4.18, 13.08], [-1.3, 2.09, 13.37], [0.75, 2.57, 13.61], [-0.37, 0.75, 14.65], [2.78, 5.18, 15.0], [-1.31, 3.1, 15.34], [0.8, 2.61, 16.7], [1.7, 4.42, 16.35], [3.74, 4.8, 16.83], [-3.16, 5.76, 27.83], [-0.88, 5.43, 27.91], [-0.88, 5.43, 25.57], [-3.16, 5.75, 25.62], [-3.16, 5.76, 23.29], [-0.88, 5.43, 23.29], [-0.86, 5.43, 20.96], [-3.17, 5.74, 20.96], [-3.12, 5.82, 18.74], [-0.81, 5.43, 18.69], [-1.19, 3.14, 27.83], [1.1, 2.82, 27.91], [1.1, 2.82, 25.57], [-1.19, 3.14, 25.62], [-1.19, 3.14, 23.29], [1.1, 2.82, 23.29], [1.09, 2.81, 20.98], [-1.21, 3.15, 20.96], [-1.18, 3.13, 18.67], [1.06, 2.81, 18.7], [-5.14, 8.37, 27.83], [-2.86, 8.04, 27.91], [-2.86, 8.04, 25.57], [-5.14, 8.37, 25.62], [-5.14, 8.37, 23.29], [-2.86, 8.04, 23.29], [-2.86, 8.06, 20.98], [-5.15, 8.36, 20.99], [-5.17, 8.35, 18.72], [-2.9, 8.07, 18.71], [-0.58, 7.71, 27.83], [1.71, 7.39, 27.91], [1.71, 7.39, 25.57], [-0.58, 7.71, 25.62], [-0.57, 7.72, 23.29], [1.71, 7.39, 23.29], [1.71, 7.4, 21.05], [-0.56, 7.72, 20.93], [-0.65, 7.68, 18.62], [1.75, 7.52, 18.07], [1.4, 5.1, 27.83], [3.68, 4.77, 27.91], [3.69, 4.78, 25.57], [1.4, 5.1, 25.62], [1.4, 5.1, 23.29], [3.68, 4.78, 23.29], [3.68, 4.78, 20.98], [1.41, 5.12, 20.97], [1.42, 5.04, 18.71], [3.67, 4.79, 18.74], [-2.55, 10.33, 27.83], [-0.27, 10.0, 27.91], [-0.27, 10.0, 25.57], [-2.55, 10.33, 25.62], [-2.55, 10.33, 23.29], [-0.27, 10.0, 23.29], [-0.27, 9.99, 20.97], [-2.55, 10.32, 20.96], [-2.6, 10.34, 18.7], [-0.25, 9.97, 18.49]], "largest_force_eV_per_A": 0.067}, "run_times": ["structure search with the learned potential PET-MAD and D3 (144 atoms): 214 s on 16 vCPUs (AMD EPYC).", "r²SCAN+rVV10 relaxation of a slab in our DFT code, 3 runs (60 to 144 atoms): 97 to 3,549 s each on 16 vCPUs (AMD EPYC, Intel Xeon).", "r²SCAN+rVV10 single point of a slab in our DFT code (144 atoms): 1,304 s on 60 vCPUs (Intel Xeon).", "r²SCAN+rVV10 single point of a slab in our DFT code, 2 runs (60 to 84 atoms): 70 to 338 s each on 16 vCPUs (AMD EPYC)."]}